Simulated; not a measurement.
{"formula": "Li2CdZrF8", "space_group": "I-4", "property": "relaxed structure and formation energy", "method": {"name": "r²SCAN", "program": "dft", "known_error": "On oxides and halides in our tests, it missed measured formation enthalpies by 0.07 eV per atom and volumes by 1% on average. Its competing phases and elements may have used any of our builds. Put on one zero, their energies agreed within 0.13 meV per atom in nine of ten, but about one magnetic run in fifty ended in another state."}, "notes": ["A learned potential took the relaxation's first steps, and DFT finished it. No distortion of lower symmetry was looked for, except any that an order of spins or orbitals brings, so the crystal may be unstable against one.", "The hull is built from a list of measured and predicted phases of these elements, in the same method. Most of those were relaxed by a learned potential and then loosely by DFT, which in a few left the potential's cell as it was.", "In our tests the cohesive energies of 22 transition metals missed by 0.4 eV per atom on average, and a compound carries its elements' errors in proportion.", "A label such as Li1 counts that element's sites, in the structure's order.", "The formation energy is relative to bcc Li, hcp Cd, ω-Zr (lower in r²SCAN than its usual form) and F₂ molecules.", "Our list of phases has no other structure of this formula, so none was compared.", "The gap of a halide in r²SCAN is typically 25 to 35% too narrow, by our tests."], "values": {"formation_energy_eV_per_atom": -3.405, "energy_above_hull_meV_per_atom": 0, "cohesive_energy_eV_per_atom": 4.82, "band_gap_eV": 6.69, "gap_is_direct": false, "least_direct_gap_eV": 6.71, "density_g_per_cm3": 4.52, "volume_Å3_per_atom": 11.32, "magnetic_order": "none", "dimensions_of_bonding": 3, "is_polar": false, "nearest_neighbours_Å": {"Li–F": 1.88, "Zr–F": 2.08, "Cd–F": 2.27}, "neighbours": {"Li1": "4 F at 1.89 Å [LiF₄ tetrahedron, angles 104 to 121°]", "Li2": "4 F at 1.88 Å [LiF₄, with angles of 99 and 133°]", "Cd": "8 F (4 at 2.27 and 4 at 2.37 Å) [CdF₈ triangular dodecahedron]", "Zr": "8 F (4 at 2.08 and 4 at 2.16 Å) [ZrF₈ triangular dodecahedron]", "F1": "1 Li at 1.89 Å, 1 Zr at 2.16 Å and 1 Cd at 2.27 Å", "F2": "1 Li at 1.88 Å, 1 Zr at 2.08 Å and 1 Cd at 2.37 Å"}, "shortest_distances_of_other_pairs_Å": {"Li–Cd": 3.6, "Li–Zr": 3.6, "Li–Li": 3.66, "Cd–Zr": 3.66}, "lowest_mixture_of_other_formulas": [{"formula": "Li2ZrF6", "space_group": "P2_1/c", "share_of_atoms": 0.75, "formation_energy_eV_per_atom": -3.692, "structure_is_from": "the Materials Project"}, {"formula": "CdF2", "space_group": "Fm-3m", "share_of_atoms": 0.25, "formation_energy_eV_per_atom": -2.495, "structure_is_from": "the Materials Project"}], "energy_above_that_mixture_meV_per_atom": -12}, "structure": {"cell": {"a": 5.084, "c": 10.509}, "sites": [["Li", "2a", 0, 0, 0], ["Li", "2c", 0, 0.5, 0.25], ["Cd", "2b", 0, 0, 0.5], ["Zr", "2d", 0, 0.5, 0.75], ["F", "8g", 0.1515, 0.287, 0.912], ["F", "8g", 0.1847, 0.7833, 0.3212]], "relaxed_in": "r²SCAN", "before_relaxation": {"source": "a calculated one, made by putting other elements into a structure from the Materials Project or the Crystallography Open Database and relaxing it with the learned potential PET-OMat", "space_group": "I-4", "cell": {"a": 5.172, "c": 10.676}, "sites": [["Li", "2a", 0, 0, 0], ["Li", "2c", 0, 0.5, 0.25], ["Cd", "2b", 0, 0, 0.5], ["Zr", "2d", 0, 0.5, 0.75], ["F", "8g", 0.1517, 0.2894, 0.9121], ["F", "8g", 0.1897, 0.7828, 0.3196]]}}, "notes_on_the_results": {"notes": ["Through its 4 F, each Li shares corners with 4 Cd and 4 Zr. Through its 8 F, Cd shares edges with 4 Zr, and corners with 8 Li. Through its 8 F, Zr shares edges with 4 Cd, and corners with 8 Li.", "No moments survive from a start with parallel spins.", "The band gap is indirect, from a point near k = (0.44, 0.28, 0.44) to the zone-boundary point k = (0, 0, 1). The least direct gap lies at the zone-boundary point k = (0, 0, 1). Here k is in the reciprocal axes of the conventional cell."]}, "run_times": {"relaxation_and_ground_state": ["The learned potential PET-MAD, first guess at the structure, which DFT may not use (12 atoms): 20 s on 4 vCPUs (Intel Xeon).", "r²SCAN single point, 2 runs (12 atoms): 10 s (288 k-points) and 15 s (75 k-points, spin-polarised) on 4 vCPUs (Intel Xeon).", "r²SCAN relaxation (12 atoms, 75 k-points, 5 steps): 9 s on 4 vCPUs (Intel Xeon).", "r²SCAN single point with band energies, 2 runs (12 atoms, 75 k-points): 8 s (bands at 28 k-points) and 23 s (bands at 81 k-points) on 4 vCPUs (Intel Xeon).", "Together these used 5.7 vCPU-minutes."]}}